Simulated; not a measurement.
{"material": "amorphous Sb₅₀Te₅₀", "nominal_atomic_percent": {"Sb": 50.0, "Te": 50.0}, "how_its_cells_were_made": "A learned potential (a NEP) cooled 6 melts of about 100 atoms (starting temperature 1200 K) at 0.7 to 2.1 K/ps, under 0.3 GPa, and another, PET-MAD, annealed them. VASP, in r²SCAN+rVV10 without spin, then relaxed each glass's atoms and volume at 0 K. The melts were cooled under a load, which was chosen to bring six trial glasses near their measured densities. So fast a quench leaves more disorder than a real glass has, and the composition may really crystallise or unmix.", "remarks": ["Some of these results are doubtful; see the notes after them."], "cell": "Number 5 of 5. One cell's values scatter about the glass's.", "atoms_in_the_cell": {"Sb": 50, "Te": 50}, "structure": {"method": "A learned potential's quench, last relaxed in r²SCAN+rVV10 by our DFT code.", "cubic_cell_side_angstrom": 15.188, "positions_angstrom": {"Sb": [[6.89, 12.29, 14.65], [5.82, 4.71, 12.11], [8.18, 4.28, 3.99], [10.98, 4.6, 3.52], [3.87, 10.83, 4.16], [13.82, 2.85, 5.74], [14.45, 12.63, 1.88], [0.79, 2.2, 13.22], [14.81, 9.09, 3.0], [11.13, 4.62, 0.61], [11.62, 7.76, 4.65], [12.78, 11.04, 6.77], [12.21, 10.45, 11.42], [5.03, 6.44, 8.51], [14.48, 1.23, 0.31], [3.82, 9.52, 10.13], [7.82, 10.21, 10.2], [3.37, 14.2, 13.27], [10.75, 11.23, 0.44], [2.54, 1.65, 5.82], [15.18, 0.55, 4.49], [0.04, 8.39, 13.15], [6.68, 5.7, 1.95], [5.73, 9.94, 0.85], [0.63, 11.6, 10.93], [14.8, 3.21, 2.45], [3.42, 11.71, 1.43], [14.96, 14.28, 7.08], [8.32, 1.8, 6.88], [2.5, 6.4, 2.26], [0.76, 2.48, 9.36], [12.24, 13.56, 14.73], [8.26, 2.66, 10.74], [10.68, 13.83, 12.32], [9.03, 10.83, 13.3], [10.13, 13.37, 8.62], [5.9, 13.12, 7.92], [10.19, 4.51, 11.93], [11.0, 7.23, 8.72], [8.56, 10.19, 6.02], [8.56, 7.89, 13.61], [13.56, 1.34, 8.17], [6.08, 14.4, 3.95], [10.35, 0.2, 0.82], [5.42, 1.82, 5.23], [4.02, 5.94, 14.18], [14.49, 4.66, 13.11], [5.44, 2.22, 13.53], [4.94, 7.23, 3.73], [11.44, 7.46, 1.01]], "Te": [[11.19, 2.1, 4.78], [11.86, 4.45, 9.01], [1.21, 14.55, 1.12], [6.69, 10.98, 3.63], [7.86, 1.94, 2.37], [12.57, 0.66, 11.46], [13.44, 7.81, 6.74], [9.13, 13.08, 1.95], [2.34, 0.12, 8.24], [14.47, 5.04, 9.83], [4.27, 0.91, 11.38], [14.12, 8.6, 10.43], [14.44, 5.46, 0.78], [6.24, 9.88, 7.83], [4.92, 14.3, 1.4], [10.33, 10.38, 8.46], [8.59, 4.51, 14.38], [0.8, 7.02, 4.46], [5.01, 5.34, 5.86], [11.63, 7.6, 13.39], [8.74, 0.23, 13.6], [2.97, 2.81, 14.88], [5.55, 8.38, 13.46], [2.49, 7.67, 8.48], [5.16, 12.19, 12.3], [12.79, 14.5, 3.17], [0.95, 14.21, 11.85], [2.29, 3.63, 3.32], [8.14, 4.25, 8.36], [0.45, 11.5, 4.3], [1.62, 9.07, 0.99], [5.14, 2.92, 2.32], [11.22, 10.57, 4.34], [1.64, 3.98, 7.12], [5.87, 0.89, 8.08], [13.98, 11.11, 13.54], [13.18, 12.65, 9.73], [9.28, 7.13, 6.3], [10.1, 1.18, 9.04], [7.68, 13.14, 10.32], [8.6, 7.09, 10.49], [3.84, 13.35, 5.41], [4.14, 4.11, 9.95], [1.89, 6.06, 12.32], [11.89, 13.75, 6.23], [2.7, 11.75, 8.89], [11.97, 2.62, 13.36], [2.4, 10.03, 12.7], [8.65, 8.13, 1.45], [8.3, 13.32, 6.33]]}}, "density": {"method": "The volume that VASP's r²SCAN+rVV10 gave after the learned potential's quench.", "known_error": "It was about 4% under the measured density in 32 chalcogenide glasses and films.", "g_per_cm3": 5.91}, "thermal_conductivity": {"method": "Calculated by the harmonic theory of Allen and Feldman, in r²SCAN+rVV10 without spin, by our plane-wave PAW DFT code. That relaxed the cell's atoms again at its volume, to 0.003 eV/Å, and found its force constants by perturbation theory, at 300 eV and Γ. They were interpolated to 4×4×4 wavevectors. The long-ranged forces of the Born charges are left out in this cell, where the filled and empty levels at that k-point, which may be a defect's, lie within 0.5 eV, and the levels there are smeared by 0.05 eV. A mode's diffusivity sums its couplings to the others by the heat flux, and we gave that sum's delta function a Gaussian's standard deviation of 0.27 meV, which is four spacings of the lower half of the modes. The modes have Bose–Einstein statistics, and the structure is frozen at every temperature. Anharmonicity, the long free paths of sound waves, any electrons' heat and a film's interfaces are left out.", "known_error": "It usually reads low, and it failed its check on changes. For about 35 chalcogenide glasses and films at room temperature, it gave a median of about 0.75 of the measured value, and 0.6 to 1.15 for eight in ten. Most bulk selenides read about 0.7, as did Ge₂Sb₂Te₅, the best-measured film, while one laboratory's films and two Te-rich glasses mostly read high. It followed the changes among bulk Ge–Ga–Se glasses, but among like tellurides it did worse than assuming none. Other temperatures are unchecked, and many such glasses soften or crystallise below 600 K.", "cautions": ["Some of these results are doubtful; see the notes after them."], "at_300_k_w_per_m_k": 0.161, "along_x_y_and_z_at_300_k_w_per_m_k": [0.161, 0.165, 0.157], "by_temperature_w_per_m_k": {"100 K": 0.151, "150 K": 0.157, "200 K": 0.159, "250 K": 0.16, "300 K": 0.161, "400 K": 0.161, "500 K": 0.162, "600 K": 0.162}, "notes_on_the_results": {"cautions": ["In this cell, some interpolated modes away from Γ are imaginary, and are left out."]}}, "notes_on_the_results": {"remarks": ["3 of the 6 melts showed Bragg peaks at first, and ended amorphous only when cooled again, faster.", "1 of the 6 melts ended with crystallites or stacked layers, and is left out."]}, "run_times": ["r²SCAN+rVV10 relaxation, perturbation theory and Allen–Feldman sums in our DFT code (100 atoms): 3,096 s on 16 vCPUs (AMD EPYC)."]}